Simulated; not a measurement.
{"series": "On oxides, a metal atom takes 4 tfac", "what_changes": "the surface", "about": "These values are gathered from the members' own records, and the series may have further members that aren't given here. A pair of members is compared in the methods that have both. The methods disagree on it if two put it in opposite orders, each by more than any stated margin, and it's otherwise too close to tell if one is within that margin. Signs are counted likewise. A percentage is null where the mean size is within the margin. Agreement between methods doesn't show that they're right.", "quantities": [{"quantity": "the energy to take up the last ligand from its acid, in eV", "methods_and_checks": ["A model of a step in thermal atomic layer etching. Materials and reagents are varied systematically, so this pair needn't be a known or workable etch. Each value is the energy of its equation's right side less the left, so a large positive one is a very unfavourable step. What isn't in square brackets is a gas. Each gas is the one written molecule, though some would condense or form dimers, as those of Al and Ga do strongly. Plane-wave PAW DFT, with no zero-point terms. Learned potentials proposed the structures, r²SCAN+rVV10 converged them, and any other method is a single point on those. RPBE has no dispersion term, so can put a state that dispersion binds, as it does a large adsorbed molecule, far too high. This sort missed our check against whether acetylacetone etches oxide powders continuously, a little or not at all, which tests only an order. Over 9 cases, the energy of an atom's whole removal from one flat face in r²SCAN+rVV10 put 7 of 20 like pairs (35%) in the measured order, where the mark was 75% and chance gives 50%. So these energies alone don't tell which oxides an acid etches. No other acid was tested. Split afterwards, 4 of 6 pairs of one valence were right, but only 3 of the other 14. The likely reason is that these energies lack the entropy of the gas that is used up, and so favour a metal that takes more ligands. With two or more ligands on the atom, one search alone can miss a far lower form. "], "members": [{"member": "amorphous SiO₂ with 1.4 free OH per nm²", "note": "[Si with 3 tfac, 3 H] + Htfac → [Si with 4 tfac, 4 H]. On the surface SiC₁₅H₁₂O₆F₉ is held as a cation, with a Bader charge of +0.9. With 3 tfac, 1 of the surface's own O has changed site. That state's energy includes this, on which the methods can differ much. With 3 tfac, the Si atom has moved 5.0 Å from its site, and is already partly removed. With 4 tfac, 1 of the surface's own O has changed site. That state's energy includes this, on which the methods can differ much. With 4 tfac, the Si atom has moved 3.9 Å from its site, and is already partly removed. tfac is trifluoroacetylacetonate. By a learned potential, the surface with 3 tfac on its Si atom and 3 H on its O atoms is metastable by about 0.6 eV. The reacting Si is in a strained three-membered ring, so it's probably more reactive than most of a silica surface. The whole face can rebuild to a lower form. Its own record lists a doubt.", "r²SCAN+rVV10": -0.22, "HSE06-D3(BJ)": 0.0, "rev-vdW-DF2": -0.11, "RPBE": 0.83, "ωB97M-V": -0.17}, {"member": "bare amorphous HfO₂", "note": "[Hf with 3 tfac, 3 H] + Htfac → [Hf with 4 tfac, 4 H]. With 3 tfac, the Hf atom has moved 2.9 Å from its site, and is already partly removed. With 4 tfac, the Hf atom has moved 5.3 Å from its site, and is already partly removed. tfac is trifluoroacetylacetonate. By a learned potential, the surface with 3 tfac on its Hf atom and 3 H on its O atoms is metastable by about 0.7 eV. Its own record lists a doubt.", "r²SCAN+rVV10": -0.96, "HSE06-D3(BJ)": -0.71, "rev-vdW-DF2": -0.67, "RPBE": 0.57, "ωB97M-V": -1.06}, {"member": "bare anatase TiO₂(101)", "note": "[Ti with 3 tfac, 3 H] + Htfac → [Ti with 4 tfac, 4 H]. With 3 tfac, the Ti atom has moved 3.2 Å from its site, and is already partly removed. With 4 tfac, the Ti atom has moved 3.2 Å from its site, and is already partly removed. tfac is trifluoroacetylacetonate. By a learned potential, the surface with 3 tfac on its Ti atom and 3 H on its O atoms is metastable by about 0.4 eV. Its own record lists a doubt.", "r²SCAN+rVV10": -1.24, "HSE06-D3(BJ)": -1.05, "rev-vdW-DF2": -0.8, "RPBE": 1.11, "ωB97M-V": -1.31}, {"member": "bare monoclinic HfO₂(-111)", "note": "[Hf with 3 tfac, 3 H] + Htfac → [Hf with 4 tfac, 4 H]. With 3 tfac, 1 proton lies under the surface, and no way there was calculated. So that state's energy isn't that of binding on top. With 4 tfac, the Hf atom has moved 4.2 Å from its site, and is already partly removed. tfac is trifluoroacetylacetonate. By a learned potential, the surface with 3 tfac on its Hf atom and 3 H on its O atoms is metastable by about 2.1 eV. Its own record lists a doubt.", "r²SCAN+rVV10": -1.59, "HSE06-D3(BJ)": -1.64, "rev-vdW-DF2": -1.43, "ωB97M-V": -1.73}, {"member": "bare monoclinic ZrO₂(-111)", "note": "[Zr with 3 tfac, 3 H] + Htfac → [Zr with 4 tfac, 4 H]. With 3 tfac, 1 proton lies under the surface, and no way there was calculated. So that state's energy isn't that of binding on top. With 4 tfac, 1 proton lies under the surface, and no way there was calculated. So that state's energy isn't that of binding on top. With 4 tfac, the Zr atom has moved 4.2 Å from its site, and is already partly removed. tfac is trifluoroacetylacetonate. By a learned potential, the surface with 3 tfac on its Zr atom and 3 H on its O atoms is metastable by about 2.1 eV. Its own record lists a doubt.", "r²SCAN+rVV10": -1.37, "HSE06-D3(BJ)": -1.37, "rev-vdW-DF2": -1.21, "ωB97M-V": -1.57}, {"member": "bare rutile SnO₂(110)", "note": "[Sn with 3 tfac, 3 H] + Htfac → [Sn with 4 tfac, 4 H]. With 3 tfac, the Sn atom has moved 2.2 Å from its site, and is already partly removed. With 4 tfac, the Sn atom has moved 6.6 Å from its site, and is already partly removed. tfac is trifluoroacetylacetonate. By a learned potential, the surface with 3 tfac on its Sn atom and 3 H on its O atoms is metastable by about 2.5 eV. Its own record lists a doubt.", "r²SCAN+rVV10": -1.88, "HSE06-D3(BJ)": -1.7, "rev-vdW-DF2": -1.44, "RPBE": 0.5, "ωB97M-V": -2.06}, {"member": "bare rutile TiO₂(110)", "note": "[Ti with 3 tfac, 3 H] + Htfac → [Ti with 4 tfac, 4 H]. With 3 tfac, the Ti atom has moved 6.2 Å from its site, and is already partly removed. With 4 tfac, the Ti atom has moved 6.2 Å from its site, and is already partly removed. tfac is trifluoroacetylacetonate. By a learned potential, the surface with 3 tfac on its Ti atom and 3 H on its O atoms is metastable by about 0.7 eV. Its own record lists a doubt.", "r²SCAN+rVV10": -1.33, "HSE06-D3(BJ)": -1.02, "rev-vdW-DF2": -0.85, "RPBE": 1.78, "ωB97M-V": -1.36}]}, {"quantity": "the energy for the atom to leave with its ligands, in eV", "methods_and_checks": ["A model of a step in thermal atomic layer etching. Materials and reagents are varied systematically, so this pair needn't be a known or workable etch. Each value is the energy of its equation's right side less the left, so a large positive one is a very unfavourable step. What isn't in square brackets is a gas. Each gas is the one written molecule, though some would condense or form dimers, as those of Al and Ga do strongly. Plane-wave PAW DFT, with no zero-point terms. Learned potentials proposed the structures, r²SCAN+rVV10 converged them, and any other method is a single point on those. RPBE has no dispersion term, so can put a state that dispersion binds, as it does a large adsorbed molecule, far too high. This sort missed our check against whether acetylacetone etches oxide powders continuously, a little or not at all, which tests only an order. Over 9 cases, the energy of an atom's whole removal from one flat face in r²SCAN+rVV10 put 7 of 20 like pairs (35%) in the measured order, where the mark was 75% and chance gives 50%. So these energies alone don't tell which oxides an acid etches. No other acid was tested. Split afterwards, 4 of 6 pairs of one valence were right, but only 3 of the other 14. The likely reason is that these energies lack the entropy of the gas that is used up, and so favour a metal that takes more ligands. With two or more ligands on the atom, one search alone can miss a far lower form. "], "members": [{"member": "amorphous SiO₂ with 1.4 free OH per nm²", "note": "[Si with 4 tfac, 4 H] → [vacancy, 4 H] + Si(tfac)₄. With 4 tfac, 1 of the surface's own O has changed site. That state's energy includes this, on which the methods can differ much. With 4 tfac, the Si atom has moved 3.9 Å from its site, and is already partly removed. Around the vacancy, 1 proton lies under the surface, and no way there was calculated. So that state's energy isn't that of binding on top. Around the vacancy, 1 of the surface's own O has changed site. That state's energy includes this, on which the methods can differ much. By a learned potential, the surface without its Si atom and with 4 H in its place is metastable by about 1.1 eV. The reacting Si is in a strained three-membered ring, so it's probably more reactive than most of a silica surface. The whole face can rebuild to a lower form. Its own record lists a doubt.", "r²SCAN+rVV10": 2.26, "HSE06-D3(BJ)": 2.12, "rev-vdW-DF2": 2.01, "RPBE": -0.29, "ωB97M-V": 2.17}, {"member": "bare amorphous HfO₂", "note": "[Hf with 4 tfac, 4 H] → [vacancy, 4 H] + Hf(tfac)₄. With 4 tfac, the Hf atom has moved 5.3 Å from its site, and is already partly removed. By a learned potential, the surface with 4 tfac on its Hf atom and 4 H on its O atoms is metastable by about 0.2 eV. Its own record lists a doubt.", "r²SCAN+rVV10": 2.97, "HSE06-D3(BJ)": 3.04, "rev-vdW-DF2": 2.29, "RPBE": -1.18, "ωB97M-V": 3.19}, {"member": "bare anatase TiO₂(101)", "note": "[Ti with 4 tfac, 4 H] → [vacancy, 4 H] + Ti(tfac)₄. With 4 tfac, the Ti atom has moved 3.2 Å from its site, and is already partly removed. Around the vacancy, 1 proton lies under the surface, and no way there was calculated. So that state's energy isn't that of binding on top. Its own record lists a doubt.", "r²SCAN+rVV10": 3.41, "HSE06-D3(BJ)": 3.66, "rev-vdW-DF2": 2.6, "RPBE": -1.09, "ωB97M-V": 3.64}, {"member": "bare monoclinic HfO₂(-111)", "note": "[Hf with 4 tfac, 4 H] → [vacancy, 4 H] + Hf(tfac)₄. With 4 tfac, the Hf atom has moved 4.2 Å from its site, and is already partly removed. Its own record lists a doubt.", "r²SCAN+rVV10": 4.63, "HSE06-D3(BJ)": 4.7, "rev-vdW-DF2": 3.65, "RPBE": -0.89, "ωB97M-V": 4.96}, {"member": "bare monoclinic ZrO₂(-111)", "note": "[Zr with 4 tfac, 4 H] → [vacancy, 4 H] + Zr(tfac)₄. With 4 tfac, 1 proton lies under the surface, and no way there was calculated. So that state's energy isn't that of binding on top. With 4 tfac, the Zr atom has moved 4.2 Å from its site, and is already partly removed. Its own record lists a doubt.", "r²SCAN+rVV10": 4.32, "HSE06-D3(BJ)": 4.6, "rev-vdW-DF2": 3.5, "RPBE": -0.89, "ωB97M-V": 4.75}, {"member": "bare rutile SnO₂(110)", "note": "[Sn with 4 tfac, 4 H] → [vacancy, 4 H] + Sn(tfac)₄. With 4 tfac, the Sn atom has moved 6.6 Å from its site, and is already partly removed. By a learned potential, the surface with 4 tfac on its Sn atom and 4 H on its O atoms is metastable by about 1.5 eV. Its own record lists a doubt.", "r²SCAN+rVV10": 4.58, "HSE06-D3(BJ)": 4.43, "rev-vdW-DF2": 3.34, "RPBE": -1.69, "ωB97M-V": 5.08}, {"member": "bare rutile TiO₂(110)", "note": "[Ti with 4 tfac, 4 H] → [vacancy, 4 H] + Ti(tfac)₄. With 4 tfac, the Ti atom has moved 6.2 Å from its site, and is already partly removed. Its own record lists a doubt.", "r²SCAN+rVV10": 3.73, "HSE06-D3(BJ)": 3.83, "rev-vdW-DF2": 2.87, "RPBE": -2.2, "ωB97M-V": 4.01}], "agreement": {"margin": 0.03, "all methods but RPBE": {"on_each_member's_sign": {"agree": 7, "disagree": 0}, "on_each_pair's_order": {"agree": 19, "disagree": 2}}, "all methods": {"on_each_member's_sign": {"agree": 0, "disagree": 7}, "on_each_pair's_order": {"agree": 8, "disagree": 12, "too_close_to_tell": 1}}, "HSE06-D3(BJ) against r²SCAN+rVV10": {"on_each_member's_sign": {"agree": 7, "disagree": 0}, "on_each_pair's_order": {"agree": 20, "disagree": 1}, "mean_difference": 0.0686, "mean_absolute_difference_as_percent_of_the_mean_size": 4.1, "mean_absolute_difference_in_changes_between_members_as_percent_of_their_mean_size": 18.7}, "rev-vdW-DF2 against r²SCAN+rVV10": {"on_each_member's_sign": {"agree": 7, "disagree": 0}, "on_each_pair's_order": {"agree": 20, "disagree": 1}, "mean_difference": -0.806, "mean_absolute_difference_as_percent_of_the_mean_size": 21.8, "mean_absolute_difference_in_changes_between_members_as_percent_of_their_mean_size": 32.2}, "ωB97M-V against r²SCAN+rVV10": {"on_each_member's_sign": {"agree": 7, "disagree": 0}, "on_each_pair's_order": {"agree": 20, "disagree": 1}, "mean_difference": 0.271, "mean_absolute_difference_as_percent_of_the_mean_size": 8.0, "mean_absolute_difference_in_changes_between_members_as_percent_of_their_mean_size": 20.4}, "RPBE against r²SCAN+rVV10": {"on_each_member's_sign": {"agree": 0, "disagree": 7}, "on_each_pair's_order": {"agree": 9, "disagree": 11, "too_close_to_tell": 1}, "mean_difference": -4.88, "mean_absolute_difference_as_percent_of_the_mean_size": 131.8, "mean_absolute_difference_in_changes_between_members_as_percent_of_their_mean_size": 140.0}}}, {"quantity": "the energy of the whole removal from this site, in eV", "methods_and_checks": ["A model of a step in thermal atomic layer etching. Materials and reagents are varied systematically, so this pair needn't be a known or workable etch. Each value is the energy of its equation's right side less the left, so a large positive one is a very unfavourable step. What isn't in square brackets is a gas. Each gas is the one written molecule, though some would condense or form dimers, as those of Al and Ga do strongly. Plane-wave PAW DFT, with no zero-point terms. Learned potentials proposed the structures, r²SCAN+rVV10 converged them, and any other method is a single point on those. RPBE has no dispersion term, so can put a state that dispersion binds, as it does a large adsorbed molecule, far too high. This sort missed our check against whether acetylacetone etches oxide powders continuously, a little or not at all, which tests only an order. Over 9 cases, the energy of an atom's whole removal from one flat face in r²SCAN+rVV10 put 7 of 20 like pairs (35%) in the measured order, where the mark was 75% and chance gives 50%. So these energies alone don't tell which oxides an acid etches. No other acid was tested. Split afterwards, 4 of 6 pairs of one valence were right, but only 3 of the other 14. The likely reason is that these energies lack the entropy of the gas that is used up, and so favour a metal that takes more ligands. With two or more ligands on the atom, one search alone can miss a far lower form. "], "members": [{"member": "amorphous SiO₂ with 1.4 free OH per nm²", "note": "[surface] + 4 Htfac → [vacancy, 4 H] + Si(tfac)₄. Around the vacancy, 1 proton lies under the surface, and no way there was calculated. So that state's energy isn't that of binding on top. Around the vacancy, 1 of the surface's own O has changed site. That state's energy includes this, on which the methods can differ much. By a learned potential, the surface without its Si atom and with 4 H in its place is metastable by about 1.1 eV. The reacting Si is in a strained three-membered ring, so it's probably more reactive than most of a silica surface. The whole face can rebuild to a lower form. Its own record lists a doubt.", "r²SCAN+rVV10": -1.93, "HSE06-D3(BJ)": -1.65, "rev-vdW-DF2": -1.41, "RPBE": 0.46, "ωB97M-V": -2.09}, {"member": "bare amorphous HfO₂", "note": "[surface] + 4 Htfac → [vacancy, 4 H] + Hf(tfac)₄. Its own record lists a doubt.", "r²SCAN+rVV10": -4.31, "HSE06-D3(BJ)": -3.82, "rev-vdW-DF2": -3.66, "RPBE": -2.16, "ωB97M-V": -4.47}, {"member": "bare anatase TiO₂(101)", "note": "[surface] + 4 Htfac → [vacancy, 4 H] + Ti(tfac)₄. Around the vacancy, 1 proton lies under the surface, and no way there was calculated. So that state's energy isn't that of binding on top. Its own record lists a doubt.", "r²SCAN+rVV10": -1.18, "HSE06-D3(BJ)": -0.42, "rev-vdW-DF2": -0.82, "RPBE": 0.79, "ωB97M-V": -1.16}, {"member": "bare monoclinic HfO₂(-111)", "note": "[surface] + 4 Htfac → [vacancy, 4 H] + Hf(tfac)₄. Its own record lists a doubt.", "r²SCAN+rVV10": -2.84, "HSE06-D3(BJ)": -2.31, "rev-vdW-DF2": -2.36, "RPBE": -1.06, "ωB97M-V": -2.97}, {"member": "bare monoclinic ZrO₂(-111)", "note": "[surface] + 4 Htfac → [vacancy, 4 H] + Zr(tfac)₄. Its own record lists a doubt.", "r²SCAN+rVV10": -2.75, "HSE06-D3(BJ)": -2.18, "rev-vdW-DF2": -2.3, "RPBE": -1.03, "ωB97M-V": -2.9}, {"member": "bare rutile SnO₂(110)", "note": "[surface] + 4 Htfac → [vacancy, 4 H] + Sn(tfac)₄. Its own record lists a doubt.", "r²SCAN+rVV10": -1.77, "HSE06-D3(BJ)": -1.09, "rev-vdW-DF2": -1.19, "RPBE": 0.21, "ωB97M-V": -1.83}, {"member": "bare rutile TiO₂(110)", "note": "[surface] + 4 Htfac → [vacancy, 4 H] + Ti(tfac)₄. Its own record lists a doubt.", "r²SCAN+rVV10": -1.51, "HSE06-D3(BJ)": -0.8, "rev-vdW-DF2": -1.05, "RPBE": 0.59, "ωB97M-V": -1.53}], "agreement": {"margin": 0.03, "all methods but RPBE": {"on_each_member's_sign": {"agree": 7, "disagree": 0}, "on_each_pair's_order": {"agree": 21, "disagree": 0}}, "all methods": {"on_each_member's_sign": {"agree": 3, "disagree": 4}, "on_each_pair's_order": {"agree": 19, "disagree": 1, "too_close_to_tell": 1}}, "HSE06-D3(BJ) against r²SCAN+rVV10": {"on_each_member's_sign": {"agree": 7, "disagree": 0}, "on_each_pair's_order": {"agree": 21, "disagree": 0}, "mean_difference": 0.574, "mean_absolute_difference_as_percent_of_the_mean_size": 24.7, "mean_absolute_difference_in_changes_between_members_as_percent_of_their_mean_size": 15.6}, "rev-vdW-DF2 against r²SCAN+rVV10": {"on_each_member's_sign": {"agree": 7, "disagree": 0}, "on_each_pair's_order": {"agree": 21, "disagree": 0}, "mean_difference": 0.5, "mean_absolute_difference_as_percent_of_the_mean_size": 21.5, "mean_absolute_difference_in_changes_between_members_as_percent_of_their_mean_size": 9.1}, "ωB97M-V against r²SCAN+rVV10": {"on_each_member's_sign": {"agree": 7, "disagree": 0}, "on_each_pair's_order": {"agree": 21, "disagree": 0}, "mean_difference": -0.0943, "mean_absolute_difference_as_percent_of_the_mean_size": 4.3, "mean_absolute_difference_in_changes_between_members_as_percent_of_their_mean_size": 7.0}, "RPBE against r²SCAN+rVV10": {"on_each_member's_sign": {"agree": 3, "disagree": 4}, "on_each_pair's_order": {"agree": 19, "disagree": 1, "too_close_to_tell": 1}, "mean_difference": 2.01, "mean_absolute_difference_as_percent_of_the_mean_size": 86.5, "mean_absolute_difference_in_changes_between_members_as_percent_of_their_mean_size": 22.1}}}, {"quantity": "the energy of the whole removal from the bulk crystal, in eV", "methods_and_checks": ["A model of a step in thermal atomic layer etching. Materials and reagents are varied systematically, so this pair needn't be a known or workable etch. Each value is the energy of its equation's right side less the left, so a large positive one is a very unfavourable step. What isn't in square brackets is a gas. Each gas is the one written molecule, though some would condense or form dimers, as those of Al and Ga do strongly. Plane-wave PAW DFT, with no zero-point terms. Learned potentials proposed the structures, r²SCAN+rVV10 converged them, and any other method is a single point on those. RPBE has no dispersion term, so can put a state that dispersion binds, as it does a large adsorbed molecule, far too high. This sort missed our check against whether acetylacetone etches oxide powders continuously, a little or not at all, which tests only an order. Over 9 cases, the energy of an atom's whole removal from one flat face in r²SCAN+rVV10 put 7 of 20 like pairs (35%) in the measured order, where the mark was 75% and chance gives 50%. So these energies alone don't tell which oxides an acid etches. No other acid was tested. Split afterwards, 4 of 6 pairs of one valence were right, but only 3 of the other 14. The likely reason is that these energies lack the entropy of the gas that is used up, and so favour a metal that takes more ligands. With two or more ligands on the atom, one search alone can miss a far lower form. "], "members": [{"member": "bare anatase TiO₂(101)", "note": "[Ti's share of the crystal] + 4 Htfac → Ti(tfac)₄ + 2 H₂O. It doesn't depend on the face. Its own record lists a doubt.", "r²SCAN+rVV10": 0.38, "HSE06-D3(BJ)": 0.93, "rev-vdW-DF2": 0.48, "RPBE": 1.15, "ωB97M-V": 0.35}, {"member": "bare monoclinic HfO₂(-111)", "note": "[Hf's share of the crystal] + 4 Htfac → Hf(tfac)₄ + 2 H₂O. It doesn't depend on the face. Its own record lists a doubt.", "r²SCAN+rVV10": -0.33, "HSE06-D3(BJ)": 0.04, "rev-vdW-DF2": -0.19, "RPBE": 0.26, "ωB97M-V": -0.52}, {"member": "bare monoclinic ZrO₂(-111)", "note": "[Zr's share of the crystal] + 4 Htfac → Zr(tfac)₄ + 2 H₂O. It doesn't depend on the face. Its own record lists a doubt.", "r²SCAN+rVV10": -0.42, "HSE06-D3(BJ)": 0.04, "rev-vdW-DF2": -0.26, "RPBE": 0.19, "ωB97M-V": -0.58}, {"member": "bare rutile SnO₂(110)", "note": "[Sn's share of the crystal] + 4 Htfac → Sn(tfac)₄ + 2 H₂O. It doesn't depend on the face. Its own record lists a doubt.", "r²SCAN+rVV10": 0.74, "HSE06-D3(BJ)": 1.18, "rev-vdW-DF2": 0.84, "RPBE": 1.38, "ωB97M-V": 0.69}, {"member": "bare rutile TiO₂(110)", "note": "[Ti's share of the crystal] + 4 Htfac → Ti(tfac)₄ + 2 H₂O. It doesn't depend on the face. Its own record lists a doubt.", "r²SCAN+rVV10": 0.37, "HSE06-D3(BJ)": 0.91, "rev-vdW-DF2": 0.46, "RPBE": 1.01, "ωB97M-V": 0.37}], "agreement": {"margin": 0.03, "all methods but RPBE": {"on_each_member's_sign": {"agree": 3, "disagree": 2}, "on_each_pair's_order": {"agree": 8, "disagree": 0, "too_close_to_tell": 2}}, "all methods": {"on_each_member's_sign": {"agree": 3, "disagree": 2}, "on_each_pair's_order": {"agree": 8, "disagree": 0, "too_close_to_tell": 2}}, "HSE06-D3(BJ) against r²SCAN+rVV10": {"on_each_member's_sign": {"agree": 3, "disagree": 2}, "on_each_pair's_order": {"agree": 8, "disagree": 0, "too_close_to_tell": 2}, "mean_difference": 0.472, "mean_absolute_difference_as_percent_of_the_mean_size": 105.4, "mean_absolute_difference_in_changes_between_members_as_percent_of_their_mean_size": 15.2}, "rev-vdW-DF2 against r²SCAN+rVV10": {"on_each_member's_sign": {"agree": 5, "disagree": 0}, "on_each_pair's_order": {"agree": 9, "disagree": 0, "too_close_to_tell": 1}, "mean_difference": 0.118, "mean_absolute_difference_as_percent_of_the_mean_size": 26.3, "mean_absolute_difference_in_changes_between_members_as_percent_of_their_mean_size": 5.9}, "ωB97M-V against r²SCAN+rVV10": {"on_each_member's_sign": {"agree": 5, "disagree": 0}, "on_each_pair's_order": {"agree": 9, "disagree": 0, "too_close_to_tell": 1}, "mean_difference": -0.086, "mean_absolute_difference_as_percent_of_the_mean_size": 19.2, "mean_absolute_difference_in_changes_between_members_as_percent_of_their_mean_size": 16.8}, "RPBE against r²SCAN+rVV10": {"on_each_member's_sign": {"agree": 3, "disagree": 2}, "on_each_pair's_order": {"agree": 9, "disagree": 0, "too_close_to_tell": 1}, "mean_difference": 0.65, "mean_absolute_difference_as_percent_of_the_mean_size": 145.1, "mean_absolute_difference_in_changes_between_members_as_percent_of_their_mean_size": 12.9}}}]}